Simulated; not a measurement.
{"formula": "SrPd4Sn4", "space_group": "I4/m", "property": "plasma frequency and Fermi velocity", "method": {"name": "r²SCAN", "program": "The DFT code and BoltzTraP2 26.3.1", "known_error": "In our tests on 28 metals, its plasma frequencies missed the measured ones by 13% in the median and were mostly too high, most of all in the magnets Fe and FeSn, at 1.7 and 2.6 times the measured."}, "notes": ["BoltzTraP2 interpolated the bands from 7864 irreducible k-points. The sums over the Fermi surface are at 300 K, without spin–orbit coupling. The plasma frequency is Drude's, unscreened. All electrons are taken to have one mean free path λ, which isn't calculated. Correlations that make electrons heavier are left out."], "values": {"plasma_frequency_eV": 2.27, "rms_fermi_velocity_1e5_m_per_s": 5.05, "resistivity_times_mean_free_path_1e-16_ohm_m2": 55.1, "lowest_plasma_frequency_eV": 1.9, "highest_plasma_frequency_eV": 2.85, "resistivity_times_mean_free_path_along_best_axis_1e-16_ohm_m2": 37.0, "resistivity_times_mean_free_path_along_worst_axis_1e-16_ohm_m2": 72.8}, "structure": {"cell": {"a": 9.128, "c": 5.128}, "sites": [["Sr", "2a", 0, 0, 0], ["Pd", "8h", 0.1757, 0.3221, 0], ["Sn", "8h", 0.1248, 0.6159, 0]], "relaxed_in": "r²SCAN", "starting_structure": "a calculated one from the Alexandria database"}, "ground_state": {"method": "r²SCAN", "program": "dft", "energy_above_hull_meV_per_atom": 94, "magnetic_order": "none"}, "notes_on_the_results": {"notes": ["The plasma frequency is 1.90 eV in the ab plane and 2.85 along c, with a root mean square of 2.27. On their own k-mesh, these sums have 0.18 states per eV and atom at the Fermi level.", "The resistivity times λ is 72.8 × 10⁻¹⁶ Ω m² in the ab plane and 37.0 along c, with a harmonic mean of 55.1."]}, "run_times": {"this_property": ["r²SCAN single point with band energies (9 atoms, 256 k-points, bands at 56 k-points): 18 s on 4 vCPUs (AMD EPYC).", "r²SCAN single point with band energies, 16 runs (9 atoms, 256 k-points): from 10 s (bands at 352 k-points) to 35 s (bands at 1,311 k-points) on 16 vCPUs, summing to 6.9 min.", "BoltzTraP2, band interpolation and Boltzmann transport, 5 runs (9 atoms, 5 bands): from 4 s (56 irreducible k-points) to 43 s (2,576 irreducible k-points) on 4 vCPUs (AMD EPYC), summing to 65 s.", "BoltzTraP2, band interpolation and Boltzmann transport (9 atoms, 5 bands, 7,864 irreducible k-points): 3.0 min on 32 vCPUs (AMD EPYC).", "Together these used 3.5 vCPU-hours."]}}